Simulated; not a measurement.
{"formula": "CuHfZrS4", "space_group": "Imma", "property": "optical response and colour of a metal", "method": {"name": "r²SCAN", "program": "dft", "known_error": "In our tests on 21 metals, its reflectance near 633 nm missed the measured one by 4 percentage points in the median, but by 19 to 28 in copper, TiN and AuAl₂, and in an earlier test by 38 in VN."}, "notes": ["The spectrum is that of independent particles, without local fields or spin–orbit coupling. The free electrons' damping isn't calculated, but taken as 0.1 eV. The transitions between bands are smeared by 0.1 eV, and their lifetimes, which would smooth peaks and dips, are left out.", "A reflectance is a flat surface's at normal incidence, and the colour is that of its mirror reflection in daylight. They and ε are means over polarisations. The film is free-standing and has that mean ε, and the sunlight is AM1.5G. The sphere is far smaller than the wavelength, and a value for a range is a mean over photon energy.", "The lowest plasmon is taken as the first energy at which ε₁ rises through zero with an ε₂ under 2, or under 5 if that zero is sharp. The strongest peak of energy loss can lie far higher. Over 8 eV ε₁ often grazes zero, so the plasmon can be many eV wide, and another zero could have counted. Its energy hasn't been tested against measurement."], "structure": {"cell": {"a": 7.29, "b": 7.357, "c": 10.378}, "sites": [["Cu", "4e", 0, 0.25, 0.6276], ["Hf", "4a", 0, 0, 0], ["Zr", "4c", 0.25, 0.25, 0.25], ["S", "8h", 0, 0.0013, 0.2458], ["S", "8i", 0.2449, 0.25, 0.0003]], "relaxed_in": "r²SCAN", "starting_structure": "a calculated one from the Alexandria database"}, "values": {"unscreened_plasma_energy_of_free_electrons_eV": 3.22, "least_unscreened_plasma_energy_over_polarisations_eV": 3.07, "polarisation_of_plasmon_and_onset": "none, as they are those of the mean ε", "lowest_plasmon_eV": 19.77, "interband_onset_eV": null, "reflectance_percent": {"450 nm": 30, "550 nm": 37, "633 nm": 37, "650 nm": 36}, "permittivity_at_633_nm": {"ε1": 12, "ε2": 9.3}, "interband_ε2": {"0.5 eV": 6.0, "0.75 eV": 2.1, "1 eV": 1.6, "1.25 eV": 1.9, "1.5 eV": 0.64, "2 eV": 9.9, "3 eV": 5.3, "5 eV": 6.1}, "colour_CIELAB": {"L*": 67, "a*": -5, "b*": 8, "C*": 9}, "sunlight_absorbed_by_an_opaque_piece_percent": 66, "daylight_through_a_10_nm_film_percent": 39, "width_of_hyperbolic_range_eV": 0.0, "absorption_of_a_small_sphere_in_water_um2_per_um3": {"400 to 700 nm": 15, "700 to 1350 nm": 8.5}, "mean_interband_ε2_from_800_to_2500_nm": 2.0}, "ground_state": {"method": "r²SCAN", "program": "dft", "energy_above_hull_meV_per_atom": 15, "magnetic_order": "none"}, "notes_on_the_results": {"notes": ["The free electrons' plasma energy is 3.22 eV (3.4 along a, 3.1 along b and 3.2 along c). The mean ε₁ first rises through zero at 1.06 eV, but with an ε₂ of 2.5 that is too damped to count as a plasmon. With such a loss a zero counts only if its width is under a fifth of its energy, and this one's width is 0.23 eV, which depends on the assumed damping. The lowest zero that is sharp, or has little loss, is the plasmon at 19.77 eV.", "Up to 8 eV, the mean ε₂ of the transitions between bands has local peaks of 11 at 2.4 eV and 8.4 at 6.8 eV. It is already over 1 at 0.3 eV, the lowest energy that is looked at, so no onset is given. But it falls under 1 higher up. Counting only energies below 5 eV, it stays there longest from 1.36 eV, and that stretch ends at 1.58 eV. A clear window, in which it stays under 1 just above the plasmon, is looked for only where the plasmon lies under 5 eV.", "Between 0.5 and 5 eV, a small sphere of it in water absorbs with its most prominent peak at 0.96 eV, where its cross-section for each volume is 32 μm² per μm³ and ε is −3.8 + 2.6i for the polarisation that absorbs most. The sphere's plasmon needs ε₁ near −3.5 and a small ε₂.", "From 7.53 eV to 7.60 eV, ε₁ is negative for one polarisation and positive for another, and that is the widest of several such stretches. But to count as hyperbolic it has to be larger in size than ε₂ in both, and no such range is 0.05 eV wide. Within that stretch it comes nearest at 7.57 eV, where ε is −0.29 + 7.8i along a, 0.23 + 7.6i along b and 0.13 + 7.5i along c."]}, "run_times": {"this_property": ["r²SCAN single point with independent-particle optics (14 atoms, 6×6×6 k-mesh, 183 bands, k·p interpolation between the k-points): 2.6 min on 4 vCPUs (AMD EPYC)."]}}